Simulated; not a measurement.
{"material": "amorphous Ta₀.₉Si₀.₁O₂.₄₅ on 4H-SiC", "family": "amorphous insulators on GaN and silicon carbide", "design": {"channel": "4H-SiC", "host": "Ta", "guest": "Si", "share": 0.1, "nitrogen": 0}, "what": "one periodic stack of amorphous Ta₀.₉Si₀.₁O₂.₄₅ and 4H-SiC(0001), with two interfaces", "formula": "Ta24C120H24O78Si123", "method": "Quenched from the melt with the learned potential PET-MAD, and partly relaxed in r²SCAN with the channel's inner planes held. The barriers use this stack's line-up, HSE06 edges for the channel, and dielectric-dependent PBE0 edges for the vibrating glass. The channel is two mirrored halves, whose backs are capped with hydrogen and face each other across a gap.", "check_against_measurements": {"summary": "Barriers for holes were compared with 18 photoemission values from three groups, mostly of simple oxides on GaN. A change of insulator within one group's values was 0.63 eV off, against 1.03 eV for predicting no change, but among the metal oxides alone it was hardly better than predicting no change. Barriers for electrons failed the same check (1.6 eV off, no better than no change), and oxynitrides, the interface's own dipole and the other properties are unchecked.", "properties": {"barrier for holes": {"bar": "missed, with an error in a change of 0.63 eV, where 0.5 was allowed and predicting no change gives 1.03", "least_change_taken_as_resolved": "0.65 eV"}}, "failed": {"barrier for electrons": "an error in a change of 1.63 eV, against a bar of 0.50 and 1.60 for predicting no change"}}, "known_limit": "Against 12 measured cases on GaN and SiC, ten of this method's conduction edges were within about 0.8 eV, as often high as low. MgO's was about 3 eV too low, and that of an oxide of Al and Ti 1.5 eV too high. So a change in the barrier for electrons between insulators was no better than predicting none.", "caveats": ["By our own rule, a cell is partly crystallised if its cations' strongest Bragg peak is over half a perfect crystal's. Glassy ones have 0.15 to 0.4 of it, and some lie between.", "The hybrid's gaps of these glasses can miss those of real films by about 2 eV either way. Silica's is 9.9 eV against a measured 8.9 (Afanas'ev and Stesmans, 2000), and MgO's barriers on GaN are 2.3 eV for holes and 0.1 for electrons, against a measured 1.2 and 2.8 (Supardan and colleagues, 2019)."], "quench_ps": 13.8, "partly_crystallised": false, "strongest_bragg_peak_of_the_cations": 0.286, "barriers_ev": {"electrons": 0.213, "holes": 2.436}, "r2scan_gap_at_one_k_point_ev": 2.126, "largest_force_left_ev_angstrom": 0.126, "structure_from_learned_potential": {"lattice_angstrom": [[9.228, 5.328, 0.0], [-9.228, 5.328, 0.0], [0.0, 0.0, 45.299]], "sites_fractional": [["Si", 0.9986, 0.4976, 0.6048], ["Si", 0.166, 0.835, 0.6031], ["Si", 0.0012, 0.0002, 0.6062], ["Si", 0.1669, 0.331, 0.6061], ["Si", 0.3315, 0.6683, 0.6048], ["Si", 0.332, 0.1683, 0.6052], ["Si", 0.501, 0.5015, 0.6042], ["Si", 0.6636, 0.8311, 0.6045], ["Si", 0.5, 0.0019, 0.6048], ["Si", 0.6657, 0.3292, 0.606], ["Si", 0.8333, 0.6717, 0.6058], ["Si", 0.8267, 0.1626, 0.6059], ["C", 0.1641, 0.666, 0.5904], ["C", 0.3327, 0.0014, 0.5912], ["C", 0.1651, 0.1659, 0.5909], ["C", 0.3317, 0.5003, 0.5917], ["C", 0.498, 0.8337, 0.591], ["C", 0.5004, 0.3331, 0.5916], ["C", 0.6673, 0.6669, 0.5901], ["C", 0.8335, 0.999, 0.5921], ["C", 0.6654, 0.166, 0.59], ["C", 0.8322, 0.501, 0.5928], ["C", 0.9995, 0.8346, 0.591], ["C", 0.9984, 0.3307, 0.5924], ["Si", 0.1661, 0.6664, 0.5491], ["Si", 0.3334, 0.0006, 0.5494], ["Si", 0.1661, 0.1664, 0.5496], ["Si", 0.3328, 0.4999, 0.5498], ["Si", 0.4997, 0.8335, 0.5495], ["Si", 0.5002, 0.3331, 0.5498], ["Si", 0.6671, 0.6667, 0.5492], ["Si", 0.8336, 0.0, 0.55], ["Si", 0.6665, 0.1665, 0.5493], ["Si", 0.8328, 0.5002, 0.5501], ["Si", 0.9995, 0.8337, 0.5494], ["Si", 0.9996, 0.3325, 0.5501], ["C", 0.1667, 0.5, 0.5356], ["C", 0.3333, 0.8333, 0.5356], ["C", 0.1667, 1.0, 0.5356], ["C", 0.3333, 0.3333, 0.5356], ["C", 0.5, 0.6667, 0.5356], ["C", 0.5, 0.1667, 0.5356], ["C", 0.6667, 0.5, 0.5356], ["C", 0.8333, 0.8333, 0.5356], ["C", 0.6667, 1.0, 0.5356], ["C", 0.8333, 0.3333, 0.5356], ["C", 0.0, 0.6667, 0.5356], ["C", 0.0, 0.1667, 0.5356], ["Si", 0.1667, 0.5, 0.4938], ["Si", 0.3333, 0.8333, 0.4938], ["Si", 0.1667, 1.0, 0.4938], ["Si", 0.3333, 0.3333, 0.4938], ["Si", 0.5, 0.6667, 0.4938], ["Si", 0.5, 0.1667, 0.4938], ["Si", 0.6667, 0.5, 0.4938], ["Si", 0.8333, 0.8333, 0.4938], ["Si", 0.6667, 1.0, 0.4938], ["Si", 0.8333, 0.3333, 0.4938], ["Si", 0.0, 0.6667, 0.4938], ["Si", 0.0, 0.1667, 0.4938], ["C", 0.1667, 0.6667, 0.4799], ["C", 0.3333, 0.0, 0.4799], ["C", 0.1667, 0.1667, 0.4799], ["C", 0.3333, 0.5, 0.4799], ["C", 0.5, 0.8333, 0.4799], ["C", 0.5, 0.3333, 0.4799], ["C", 0.6667, 0.6667, 0.4799], ["C", 0.8333, 0.0, 0.4799], ["C", 0.6667, 0.1667, 0.4799], ["C", 0.8333, 0.5, 0.4799], ["C", 0.0, 0.8333, 0.4799], ["C", 0.0, 0.3333, 0.4799], ["Si", 0.1667, 0.6667, 0.4382], ["Si", 0.3333, 0.0, 0.4382], ["Si", 0.1667, 0.1667, 0.4382], ["Si", 0.3333, 0.5, 0.4382], ["Si", 0.5, 0.8333, 0.4382], ["Si", 0.5, 0.3333, 0.4382], ["Si", 0.6667, 0.6667, 0.4382], ["Si", 0.8333, 0.0, 0.4382], ["Si", 0.6667, 0.1667, 0.4382], ["Si", 0.8333, 0.5, 0.4382], ["Si", 0.0, 0.8333, 0.4382], ["Si", 0.0, 0.3333, 0.4382], ["C", 1.0, 0.5, 0.4244], ["C", 0.1667, 0.8333, 0.4244], ["C", 0.0, 0.0, 0.4244], ["C", 0.1667, 0.3333, 0.4244], ["C", 0.3333, 0.6667, 0.4244], ["C", 0.3333, 0.1667, 0.4244], ["C", 0.5, 0.5, 0.4244], ["C", 0.6667, 0.8333, 0.4244], ["C", 0.5, 1.0, 0.4244], ["C", 0.6667, 0.3333, 0.4244], ["C", 0.8333, 0.6667, 0.4244], ["C", 0.8333, 0.1667, 0.4244], ["Si", 1.0, 0.5, 0.3826], ["Si", 0.1667, 0.8333, 0.3826], ["Si", 0.0, 0.0, 0.3826], ["Si", 0.1667, 0.3333, 0.3826], ["Si", 0.3333, 0.6667, 0.3826], ["Si", 0.3333, 0.1667, 0.3826], ["Si", 0.5, 0.5, 0.3826], ["Si", 0.6667, 0.8333, 0.3826], ["Si", 0.5, 1.0, 0.3826], ["Si", 0.6667, 0.3333, 0.3826], ["Si", 0.8333, 0.6667, 0.3826], ["Si", 0.8333, 0.1667, 0.3826], ["C", 0.1667, 0.6667, 0.3687], ["C", 0.3333, 0.0, 0.3687], ["C", 0.1667, 0.1667, 0.3687], ["C", 0.3333, 0.5, 0.3687], ["C", 0.5, 0.8333, 0.3687], ["C", 0.5, 0.3333, 0.3687], ["C", 0.6667, 0.6667, 0.3687], ["C", 0.8333, 0.0, 0.3687], ["C", 0.6667, 0.1667, 0.3687], ["C", 0.8333, 0.5, 0.3687], ["C", 0.0, 0.8333, 0.3687], ["C", 0.0, 0.3333, 0.3687], ["H", 0.1667, 0.6667, 0.3451], ["H", 0.3333, 0.0, 0.3451], ["H", 0.1667, 0.1667, 0.3451], ["H", 0.3333, 0.5, 0.3451], ["H", 0.5, 0.8333, 0.3451], ["H", 0.5, 0.3333, 0.3451], ["H", 0.6667, 0.6667, 0.3451], ["H", 0.8333, 0.0, 0.3451], ["H", 0.6667, 0.1667, 0.3451], ["H", 0.8333, 0.5, 0.3451], ["H", 0.0, 0.8333, 0.3451], ["H", 0.0, 0.3333, 0.3451], ["Si", 0.0047, 0.504, 0.9995], ["Si", 0.166, 0.8378, 0.9997], ["Si", 0.9978, 0.0053, 0.0028], ["Si", 0.1695, 0.3432, 0.9988], ["Si", 0.3351, 0.6721, 0.0008], ["Si", 0.3297, 0.1692, 0.9997], ["Si", 0.5052, 0.5063, 0.9993], ["Si", 0.6691, 0.8383, 0.0026], ["Si", 0.5094, 0.0099, 0.9982], ["Si", 0.6717, 0.3357, 0.9991], ["Si", 0.8326, 0.6704, 0.001], ["Si", 0.8366, 0.1712, 0.0012], ["C", 0.1676, 0.6727, 0.0139], ["C", 0.3359, 0.0038, 0.0123], ["C", 0.1667, 0.1734, 0.0139], ["C", 0.3376, 0.505, 0.0136], ["C", 0.5014, 0.8394, 0.0136], ["C", 0.5013, 0.3352, 0.0121], ["C", 0.6674, 0.6699, 0.0151], ["C", 0.834, 0.0048, 0.0159], ["C", 0.6706, 0.172, 0.0147], ["C", 0.8361, 0.5037, 0.0132], ["C", 0.0007, 0.8376, 0.0143], ["C", 0.0031, 0.338, 0.0142], ["Si", 0.1665, 0.6678, 0.0555], ["Si", 0.3341, 0.0006, 0.0549], ["Si", 0.1669, 0.1686, 0.0556], ["Si", 0.3341, 0.5006, 0.0553], ["Si", 0.4999, 0.8346, 0.0554], ["Si", 0.5002, 0.3334, 0.0548], ["Si", 0.6663, 0.6667, 0.0561], ["Si", 0.8335, 0.001, 0.0566], ["Si", 0.6672, 0.1676, 0.0557], ["Si", 0.8338, 0.5001, 0.0552], ["Si", 0.0002, 0.8336, 0.0559], ["Si", 0.0006, 0.3342, 0.0555], ["C", 0.1667, 0.5, 0.0694], ["C", 0.3333, 0.8333, 0.0694], ["C", 0.1667, 1.0, 0.0694], ["C", 0.3333, 0.3333, 0.0694], ["C", 0.5, 0.6667, 0.0694], ["C", 0.5, 0.1667, 0.0694], ["C", 0.6667, 0.5, 0.0694], ["C", 0.8333, 0.8333, 0.0694], ["C", 0.6667, 1.0, 0.0694], ["C", 0.8333, 0.3333, 0.0694], ["C", 0.0, 0.6667, 0.0694], ["C", 0.0, 0.1667, 0.0694], ["Si", 0.1667, 0.5, 0.1112], ["Si", 0.3333, 0.8333, 0.1112], ["Si", 0.1667, 1.0, 0.1112], ["Si", 0.3333, 0.3333, 0.1112], ["Si", 0.5, 0.6667, 0.1112], ["Si", 0.5, 0.1667, 0.1112], ["Si", 0.6667, 0.5, 0.1112], ["Si", 0.8333, 0.8333, 0.1112], ["Si", 0.6667, 1.0, 0.1112], ["Si", 0.8333, 0.3333, 0.1112], ["Si", 0.0, 0.6667, 0.1112], ["Si", 0.0, 0.1667, 0.1112], ["C", 0.1667, 0.6667, 0.1251], ["C", 0.3333, 0.0, 0.1251], ["C", 0.1667, 0.1667, 0.1251], ["C", 0.3333, 0.5, 0.1251], ["C", 0.5, 0.8333, 0.1251], ["C", 0.5, 0.3333, 0.1251], ["C", 0.6667, 0.6667, 0.1251], ["C", 0.8333, 0.0, 0.1251], ["C", 0.6667, 0.1667, 0.1251], ["C", 0.8333, 0.5, 0.1251], ["C", 0.0, 0.8333, 0.1251], ["C", 0.0, 0.3333, 0.1251], ["Si", 0.1667, 0.6667, 0.1668], ["Si", 0.3333, 0.0, 0.1668], ["Si", 0.1667, 0.1667, 0.1668], ["Si", 0.3333, 0.5, 0.1668], ["Si", 0.5, 0.8333, 0.1668], ["Si", 0.5, 0.3333, 0.1668], ["Si", 0.6667, 0.6667, 0.1668], ["Si", 0.8333, 0.0, 0.1668], ["Si", 0.6667, 0.1667, 0.1668], ["Si", 0.8333, 0.5, 0.1668], ["Si", 0.0, 0.8333, 0.1668], ["Si", 0.0, 0.3333, 0.1668], ["C", 1.0, 0.5, 0.1805], ["C", 0.1667, 0.8333, 0.1805], ["C", 0.0, 0.0, 0.1805], ["C", 0.1667, 0.3333, 0.1805], ["C", 0.3333, 0.6667, 0.1805], ["C", 0.3333, 0.1667, 0.1805], ["C", 0.5, 0.5, 0.1805], ["C", 0.6667, 0.8333, 0.1805], ["C", 0.5, 1.0, 0.1805], ["C", 0.6667, 0.3333, 0.1805], ["C", 0.8333, 0.6667, 0.1805], ["C", 0.8333, 0.1667, 0.1805], ["Si", 1.0, 0.5, 0.2223], ["Si", 0.1667, 0.8333, 0.2223], ["Si", 0.0, 0.0, 0.2223], ["Si", 0.1667, 0.3333, 0.2223], ["Si", 0.3333, 0.6667, 0.2223], ["Si", 0.3333, 0.1667, 0.2223], ["Si", 0.5, 0.5, 0.2223], ["Si", 0.6667, 0.8333, 0.2223], ["Si", 0.5, 1.0, 0.2223], ["Si", 0.6667, 0.3333, 0.2223], ["Si", 0.8333, 0.6667, 0.2223], ["Si", 0.8333, 0.1667, 0.2223], ["C", 0.1667, 0.6667, 0.2363], ["C", 0.3333, 0.0, 0.2363], ["C", 0.1667, 0.1667, 0.2363], ["C", 0.3333, 0.5, 0.2363], ["C", 0.5, 0.8333, 0.2363], ["C", 0.5, 0.3333, 0.2363], ["C", 0.6667, 0.6667, 0.2363], ["C", 0.8333, 0.0, 0.2363], ["C", 0.6667, 0.1667, 0.2363], ["C", 0.8333, 0.5, 0.2363], ["C", 0.0, 0.8333, 0.2363], ["C", 0.0, 0.3333, 0.2363], ["H", 0.1667, 0.6667, 0.2599], ["H", 0.3333, 0.0, 0.2599], ["H", 0.1667, 0.1667, 0.2599], ["H", 0.3333, 0.5, 0.2599], ["H", 0.5, 0.8333, 0.2599], ["H", 0.5, 0.3333, 0.2599], ["H", 0.6667, 0.6667, 0.2599], ["H", 0.8333, 0.0, 0.2599], ["H", 0.6667, 0.1667, 0.2599], ["H", 0.8333, 0.5, 0.2599], ["H", 0.0, 0.8333, 0.2599], ["H", 0.0, 0.3333, 0.2599], ["Ta", 0.639, 0.4152, 0.7777], ["O", 0.837, 0.6978, 0.6421], ["O", 0.0806, 0.8242, 0.8484], ["O", 0.0165, 0.9981, 0.6426], ["O", 0.8348, 0.4451, 0.7652], ["Ta", 0.985, 0.8534, 0.6765], ["O", 0.1603, 0.5077, 0.7823], ["O", 0.8208, 0.6711, 0.9653], ["O", 0.7645, 0.718, 0.846], ["Ta", 0.2121, 0.2047, 0.6711], ["O", 0.4308, 0.6753, 0.8079], ["O", 0.7201, 0.8576, 0.7983], ["O", 0.647, 0.063, 0.7825], ["O", 0.5359, 0.5167, 0.7877], ["O", 0.4127, 0.6378, 0.7447], ["O", 0.5542, 0.1457, 0.9095], ["O", 0.1582, 0.0204, 0.6885], ["O", 0.5875, 0.8697, 0.855], ["O", 0.8081, 0.8283, 0.6874], ["O", 0.8764, 0.1238, 0.741], ["O", 0.6547, 0.5125, 0.6876], ["O", 0.964, 0.7406, 0.7952], ["O", 0.5042, 0.0138, 0.6405], ["Ta", 0.3622, 0.5351, 0.7781], ["O", 0.914, 0.5373, 0.8631], ["O", 0.837, 0.1665, 0.9652], ["O", 0.2695, 0.0661, 0.9073], ["O", 0.0121, 0.5046, 0.6418], ["O", 0.1708, 0.3947, 0.9044], ["Ta", 0.7041, 0.1892, 0.9366], ["Ta", 0.4431, 0.0177, 0.7758], ["Ta", 0.1463, 0.999, 0.9404], ["O", 0.3693, 0.6735, 0.9127], ["Ta", 0.2627, 0.4286, 0.8681], ["O", 0.9847, 0.9573, 0.9151], ["Ta", 0.8931, 0.6572, 0.834], ["O", 0.5768, 0.3942, 0.738], ["O", 0.9353, 0.1792, 0.8049], ["Si", 0.5411, 0.3609, 0.7025], ["O", 0.3734, 0.3222, 0.6953], ["Si", 0.9232, 0.5136, 0.8988], ["O", 0.16, 0.8288, 0.6402], ["Si", 0.9453, 0.2354, 0.7122], ["O", 0.3506, 0.913, 0.8105], ["O", 0.5648, 0.9621, 0.6925], ["Ta", 0.185, 0.5267, 0.9378], ["O", 0.3113, 0.6752, 0.6406], ["Ta", 0.2744, 0.9656, 0.8427], ["O", 0.845, 0.5954, 0.9131], ["Ta", 0.0627, 0.8687, 0.7616], ["Ta", 0.6813, 0.5765, 0.9333], ["O", 0.5408, 0.038, 0.9631], ["O", 0.1582, 0.3186, 0.8354], ["O", 0.2076, 0.0894, 0.8236], ["O", 0.745, 0.0414, 0.9159], ["Ta", 0.4443, 0.2223, 0.8921], ["Ta", 0.4487, 0.7915, 0.7113], ["O", 0.6871, 0.3321, 0.9629], ["Ta", 0.1273, 0.1852, 0.8036], ["O", 0.5212, 0.2213, 0.7861], ["O", 0.5556, 0.2219, 0.694], ["Ta", 0.81, 0.0423, 0.7787], ["Ta", 0.8098, 0.932, 0.934], ["O", 0.8391, 0.347, 0.9115], ["O", 0.3236, 0.1745, 0.641], ["O", 0.8016, 0.1517, 0.6412], ["O", 0.1512, 0.8523, 0.9626], ["O", 0.5295, 0.5177, 0.9636], ["O", 0.2657, 0.0079, 0.7622], ["O", 0.2914, 0.1525, 0.9638], ["O", 0.2332, 0.5978, 0.858], ["O", 0.0343, 0.4052, 0.7253], ["O", 0.3212, 0.666, 0.9652], ["O", 0.5622, 0.4073, 0.9105], ["O", 0.669, 0.3098, 0.6415], ["O", 0.2606, 0.7025, 0.6976], ["O", 0.438, 0.8947, 0.7466], ["O", 0.1097, 0.7126, 0.7505], ["O", 0.746, 0.4902, 0.8144], ["O", 0.8126, 0.2286, 0.6951], ["Ta", 0.6449, 0.6652, 0.6667], ["O", 0.1752, 0.3192, 0.642], ["O", 0.1757, 0.3688, 0.963], ["Ta", 0.1494, 0.6706, 0.6621], ["O", 0.9772, 0.8499, 0.7271], ["O", 0.9895, 0.0056, 0.9661], ["O", 0.0129, 0.6941, 0.6858], ["Ta", 0.3928, 0.7474, 0.8758], ["Ta", 0.0297, 0.5181, 0.7562], ["O", 0.6952, 0.7451, 0.9165], ["O", 0.4438, 0.1507, 0.8543], ["O", 0.5137, 0.516, 0.6397], ["Ta", 0.6522, 0.1526, 0.6674], ["O", 0.0052, 0.0132, 0.7788], ["O", 0.0883, 0.5909, 0.9105], ["O", 0.3419, 0.3116, 0.8754], ["O", 0.0628, 0.2107, 0.6956], ["O", 0.6513, 0.8117, 0.6398], ["Ta", 0.6055, 0.7404, 0.8313], ["O", 0.2554, 0.3181, 0.777], ["O", 0.5156, 0.6777, 0.6931], ["O", 0.4653, 0.5948, 0.8611], ["O", 0.6873, 0.8543, 0.9672], ["O", 0.0282, 0.5074, 0.964], ["O", 0.3343, 0.886, 0.8742]]}, "structure_after_r2scan": {"lattice_angstrom": [[9.228, 5.328, 0.0], [-9.228, 5.328, 0.0], [0.0, 0.0, 45.299]], "sites_fractional": [["Si", 0.9976, 0.4953, 0.6045], ["Si", 0.1641, 0.8318, 0.603], ["Si", 0.0008, 0.0001, 0.6048], ["Si", 0.1655, 0.329, 0.6061], ["Si", 0.3312, 0.6677, 0.6043], ["Si", 0.3303, 0.1661, 0.6054], ["Si", 0.5009, 0.5012, 0.6051], ["Si", 0.6635, 0.8295, 0.6052], ["Si", 0.4984, 0.9994, 0.6044], ["Si", 0.6638, 0.3261, 0.6065], ["Si", 0.831, 0.6678, 0.6048], ["Si", 0.8244, 0.161, 0.6062], ["C", 0.163, 0.6641, 0.5903], ["C", 0.331, 0.9992, 0.5914], ["C", 0.1653, 0.1656, 0.5906], ["C", 0.3313, 0.499, 0.5922], ["C", 0.4986, 0.8326, 0.5912], ["C", 0.4994, 0.3322, 0.5923], ["C", 0.6658, 0.6655, 0.5903], ["C", 0.8319, 0.998, 0.5923], ["C", 0.6638, 0.1643, 0.5901], ["C", 0.8307, 0.498, 0.5929], ["C", 0.9982, 0.8325, 0.5907], ["C", 0.9969, 0.3285, 0.5926], ["Si", 0.1658, 0.666, 0.549], ["Si", 0.3331, 0.0002, 0.5495], ["Si", 0.1664, 0.1666, 0.5494], ["Si", 0.3329, 0.4996, 0.5499], ["Si", 0.5001, 0.8333, 0.5495], ["Si", 0.5001, 0.333, 0.5501], ["Si", 0.6666, 0.6664, 0.5492], ["Si", 0.833, 0.9998, 0.55], ["Si", 0.6662, 0.1663, 0.5493], ["Si", 0.8324, 0.4993, 0.55], ["Si", 0.9994, 0.8332, 0.5492], ["Si", 0.9992, 0.3319, 0.5501], ["C", 0.1667, 0.5, 0.5356], ["C", 0.3333, 0.8333, 0.5356], ["C", 0.1667, 1.0, 0.5356], ["C", 0.3333, 0.3333, 0.5356], ["C", 0.5, 0.6667, 0.5356], ["C", 0.5, 0.1667, 0.5356], ["C", 0.6667, 0.5, 0.5356], ["C", 0.8333, 0.8333, 0.5356], ["C", 0.6667, 1.0, 0.5356], ["C", 0.8333, 0.3333, 0.5356], ["C", 0.0, 0.6667, 0.5356], ["C", 0.0, 0.1667, 0.5356], ["Si", 0.1667, 0.5, 0.4938], ["Si", 0.3333, 0.8333, 0.4938], ["Si", 0.1667, 1.0, 0.4938], ["Si", 0.3333, 0.3333, 0.4938], ["Si", 0.5, 0.6667, 0.4938], ["Si", 0.5, 0.1667, 0.4938], ["Si", 0.6667, 0.5, 0.4938], ["Si", 0.8333, 0.8333, 0.4938], ["Si", 0.6667, 1.0, 0.4938], ["Si", 0.8333, 0.3333, 0.4938], ["Si", 0.0, 0.6667, 0.4938], ["Si", 0.0, 0.1667, 0.4938], ["C", 0.1667, 0.6667, 0.4799], ["C", 0.3333, 0.0, 0.4799], ["C", 0.1667, 0.1667, 0.4799], ["C", 0.3333, 0.5, 0.4799], ["C", 0.5, 0.8333, 0.4799], ["C", 0.5, 0.3333, 0.4799], ["C", 0.6667, 0.6667, 0.4799], ["C", 0.8333, 0.0, 0.4799], ["C", 0.6667, 0.1667, 0.4799], ["C", 0.8333, 0.5, 0.4799], ["C", 0.0, 0.8333, 0.4799], ["C", 0.0, 0.3333, 0.4799], ["Si", 0.1667, 0.6667, 0.4382], ["Si", 0.3333, 0.0, 0.4382], ["Si", 0.1667, 0.1667, 0.4382], ["Si", 0.3333, 0.5, 0.4382], ["Si", 0.5, 0.8333, 0.4382], ["Si", 0.5, 0.3333, 0.4382], ["Si", 0.6667, 0.6667, 0.4382], ["Si", 0.8333, 0.0, 0.4382], ["Si", 0.6667, 0.1667, 0.4382], ["Si", 0.8333, 0.5, 0.4382], ["Si", 0.0, 0.8333, 0.4382], ["Si", 0.0, 0.3333, 0.4382], ["C", 1.0, 0.5, 0.4244], ["C", 0.1667, 0.8333, 0.4244], ["C", 0.0, 0.0, 0.4244], ["C", 0.1667, 0.3333, 0.4244], ["C", 0.3333, 0.6667, 0.4244], ["C", 0.3333, 0.1667, 0.4244], ["C", 0.5, 0.5, 0.4244], ["C", 0.6667, 0.8333, 0.4244], ["C", 0.5, 1.0, 0.4244], ["C", 0.6667, 0.3333, 0.4244], ["C", 0.8333, 0.6667, 0.4244], ["C", 0.8333, 0.1667, 0.4244], ["Si", 1.0, 0.5, 0.3826], ["Si", 0.1667, 0.8333, 0.3826], ["Si", 0.0, 0.0, 0.3826], ["Si", 0.1667, 0.3333, 0.3826], ["Si", 0.3333, 0.6667, 0.3826], ["Si", 0.3333, 0.1667, 0.3826], ["Si", 0.5, 0.5, 0.3826], ["Si", 0.6667, 0.8333, 0.3826], ["Si", 0.5, 1.0, 0.3826], ["Si", 0.6667, 0.3333, 0.3826], ["Si", 0.8333, 0.6667, 0.3826], ["Si", 0.8333, 0.1667, 0.3826], ["C", 0.1667, 0.6667, 0.3687], ["C", 0.3333, 0.0, 0.3687], ["C", 0.1667, 0.1667, 0.3687], ["C", 0.3333, 0.5, 0.3687], ["C", 0.5, 0.8333, 0.3687], ["C", 0.5, 0.3333, 0.3687], ["C", 0.6667, 0.6667, 0.3687], ["C", 0.8333, 0.0, 0.3687], ["C", 0.6667, 0.1667, 0.3687], ["C", 0.8333, 0.5, 0.3687], ["C", 0.0, 0.8333, 0.3687], ["C", 0.0, 0.3333, 0.3687], ["H", 0.1667, 0.6667, 0.3451], ["H", 0.3333, 0.0, 0.3451], ["H", 0.1667, 0.1667, 0.3451], ["H", 0.3333, 0.5, 0.3451], ["H", 0.5, 0.8333, 0.3451], ["H", 0.5, 0.3333, 0.3451], ["H", 0.6667, 0.6667, 0.3451], ["H", 0.8333, 0.0, 0.3451], ["H", 0.6667, 0.1667, 0.3451], ["H", 0.8333, 0.5, 0.3451], ["H", 0.0, 0.8333, 0.3451], ["H", 0.0, 0.3333, 0.3451], ["Si", 0.0033, 0.4999, 0.0001], ["Si", 0.1654, 0.8339, 0.9994], ["Si", 0.9976, 0.0009, 0.0015], ["Si", 0.1685, 0.3374, 0.9996], ["Si", 0.3348, 0.6678, 0.9994], ["Si", 0.3296, 0.1647, 0.9982], ["Si", 0.505, 0.5019, 0.9987], ["Si", 0.6696, 0.8352, 0.002], ["Si", 0.5089, 0.0051, 0.9991], ["Si", 0.6702, 0.3319, 0.999], ["Si", 0.8323, 0.6669, 0.0005], ["Si", 0.8367, 0.1692, 0.0021], ["C", 0.1683, 0.6696, 0.0133], ["C", 0.3353, 0.0007, 0.0118], ["C", 0.167, 0.1685, 0.013], ["C", 0.3377, 0.5019, 0.0131], ["C", 0.5007, 0.8343, 0.0132], ["C", 0.4997, 0.3311, 0.0116], ["C", 0.6671, 0.6668, 0.0146], ["C", 0.8347, 0.0018, 0.0154], ["C", 0.6699, 0.1693, 0.015], ["C", 0.8352, 0.5006, 0.013], ["C", 0.0003, 0.8342, 0.0137], ["C", 0.0033, 0.3353, 0.0148], ["Si", 0.1669, 0.6675, 0.0553], ["Si", 0.3338, 0.0002, 0.0547], ["Si", 0.1669, 0.1673, 0.0553], ["Si", 0.3345, 0.5005, 0.0551], ["Si", 0.4996, 0.8333, 0.0553], ["Si", 0.4995, 0.3323, 0.0546], ["Si", 0.6662, 0.6662, 0.0558], ["Si", 0.8337, 0.0004, 0.0564], ["Si", 0.667, 0.1673, 0.0559], ["Si", 0.8335, 0.4996, 0.0552], ["Si", 0.9999, 0.8331, 0.0556], ["Si", 0.0006, 0.3338, 0.0559], ["C", 0.1667, 0.5, 0.0694], ["C", 0.3333, 0.8333, 0.0694], ["C", 0.1667, 1.0, 0.0694], ["C", 0.3333, 0.3333, 0.0694], ["C", 0.5, 0.6667, 0.0694], ["C", 0.5, 0.1667, 0.0694], ["C", 0.6667, 0.5, 0.0694], ["C", 0.8333, 0.8333, 0.0694], ["C", 0.6667, 1.0, 0.0694], ["C", 0.8333, 0.3333, 0.0694], ["C", 0.0, 0.6667, 0.0694], ["C", 0.0, 0.1667, 0.0694], ["Si", 0.1667, 0.5, 0.1112], ["Si", 0.3333, 0.8333, 0.1112], ["Si", 0.1667, 1.0, 0.1112], ["Si", 0.3333, 0.3333, 0.1112], ["Si", 0.5, 0.6667, 0.1112], ["Si", 0.5, 0.1667, 0.1112], ["Si", 0.6667, 0.5, 0.1112], ["Si", 0.8333, 0.8333, 0.1112], ["Si", 0.6667, 1.0, 0.1112], ["Si", 0.8333, 0.3333, 0.1112], ["Si", 0.0, 0.6667, 0.1112], ["Si", 0.0, 0.1667, 0.1112], ["C", 0.1667, 0.6667, 0.1251], ["C", 0.3333, 0.0, 0.1251], ["C", 0.1667, 0.1667, 0.1251], ["C", 0.3333, 0.5, 0.1251], ["C", 0.5, 0.8333, 0.1251], ["C", 0.5, 0.3333, 0.1251], ["C", 0.6667, 0.6667, 0.1251], ["C", 0.8333, 0.0, 0.1251], ["C", 0.6667, 0.1667, 0.1251], ["C", 0.8333, 0.5, 0.1251], ["C", 0.0, 0.8333, 0.1251], ["C", 0.0, 0.3333, 0.1251], ["Si", 0.1667, 0.6667, 0.1668], ["Si", 0.3333, 0.0, 0.1668], ["Si", 0.1667, 0.1667, 0.1668], ["Si", 0.3333, 0.5, 0.1668], ["Si", 0.5, 0.8333, 0.1668], ["Si", 0.5, 0.3333, 0.1668], ["Si", 0.6667, 0.6667, 0.1668], ["Si", 0.8333, 0.0, 0.1668], ["Si", 0.6667, 0.1667, 0.1668], ["Si", 0.8333, 0.5, 0.1668], ["Si", 0.0, 0.8333, 0.1668], ["Si", 0.0, 0.3333, 0.1668], ["C", 1.0, 0.5, 0.1805], ["C", 0.1667, 0.8333, 0.1805], ["C", 0.0, 0.0, 0.1805], ["C", 0.1667, 0.3333, 0.1805], ["C", 0.3333, 0.6667, 0.1805], ["C", 0.3333, 0.1667, 0.1805], ["C", 0.5, 0.5, 0.1805], ["C", 0.6667, 0.8333, 0.1805], ["C", 0.5, 1.0, 0.1805], ["C", 0.6667, 0.3333, 0.1805], ["C", 0.8333, 0.6667, 0.1805], ["C", 0.8333, 0.1667, 0.1805], ["Si", 1.0, 0.5, 0.2223], ["Si", 0.1667, 0.8333, 0.2223], ["Si", 0.0, 0.0, 0.2223], ["Si", 0.1667, 0.3333, 0.2223], ["Si", 0.3333, 0.6667, 0.2223], ["Si", 0.3333, 0.1667, 0.2223], ["Si", 0.5, 0.5, 0.2223], ["Si", 0.6667, 0.8333, 0.2223], ["Si", 0.5, 1.0, 0.2223], ["Si", 0.6667, 0.3333, 0.2223], ["Si", 0.8333, 0.6667, 0.2223], ["Si", 0.8333, 0.1667, 0.2223], ["C", 0.1667, 0.6667, 0.2363], ["C", 0.3333, 0.0, 0.2363], ["C", 0.1667, 0.1667, 0.2363], ["C", 0.3333, 0.5, 0.2363], ["C", 0.5, 0.8333, 0.2363], ["C", 0.5, 0.3333, 0.2363], ["C", 0.6667, 0.6667, 0.2363], ["C", 0.8333, 0.0, 0.2363], ["C", 0.6667, 0.1667, 0.2363], ["C", 0.8333, 0.5, 0.2363], ["C", 0.0, 0.8333, 0.2363], ["C", 0.0, 0.3333, 0.2363], ["H", 0.1667, 0.6667, 0.2599], ["H", 0.3333, 0.0, 0.2599], ["H", 0.1667, 0.1667, 0.2599], ["H", 0.3333, 0.5, 0.2599], ["H", 0.5, 0.8333, 0.2599], ["H", 0.5, 0.3333, 0.2599], ["H", 0.6667, 0.6667, 0.2599], ["H", 0.8333, 0.0, 0.2599], ["H", 0.6667, 0.1667, 0.2599], ["H", 0.8333, 0.5, 0.2599], ["H", 0.0, 0.8333, 0.2599], ["H", 0.0, 0.3333, 0.2599], ["Ta", 0.6165, 0.3825, 0.7798], ["O", 0.8333, 0.6892, 0.6413], ["O", 0.0736, 0.7806, 0.853], ["O", 0.0186, 0.9998, 0.6411], ["O", 0.8032, 0.4174, 0.7647], ["Ta", 0.9946, 0.8459, 0.671], ["O", 0.1287, 0.4659, 0.7854], ["O", 0.8209, 0.6664, 0.9646], ["O", 0.7599, 0.6812, 0.8448], ["Ta", 0.2013, 0.195, 0.6711], ["O", 0.4132, 0.6528, 0.8054], ["O", 0.705, 0.8037, 0.7961], ["O", 0.6396, 0.0247, 0.7859], ["O", 0.5212, 0.4923, 0.7944], ["O", 0.3668, 0.5729, 0.7442], ["O", 0.5405, 0.1275, 0.9131], ["O", 0.1494, 0.008, 0.6889], ["O", 0.5727, 0.8014, 0.8521], ["O", 0.8267, 0.8204, 0.6876], ["O", 0.8683, 0.0783, 0.7437], ["O", 0.6445, 0.5086, 0.6905], ["O", 0.9755, 0.6785, 0.7984], ["O", 0.4991, 0.0067, 0.6404], ["Ta", 0.3259, 0.4958, 0.7802], ["O", 0.9052, 0.4935, 0.8648], ["O", 0.839, 0.1702, 0.9662], ["O", 0.2558, 0.0115, 0.9015], ["O", 0.0104, 0.4992, 0.6417], ["O", 0.1083, 0.3532, 0.9069], ["Ta", 0.7014, 0.1754, 0.9382], ["Ta", 0.431, 0.9787, 0.7821], ["Ta", 0.1502, 0.9865, 0.938], ["O", 0.3562, 0.5873, 0.9086], ["Ta", 0.2355, 0.387, 0.8763], ["O", 0.9855, 0.9441, 0.9134], ["Ta", 0.8838, 0.611, 0.8361], ["O", 0.5469, 0.3749, 0.7407], ["O", 0.9174, 0.1284, 0.8092], ["Si", 0.5298, 0.354, 0.7044], ["O", 0.363, 0.3117, 0.6951], ["Si", 0.9236, 0.4989, 0.9008], ["O", 0.1511, 0.8187, 0.6403], ["Si", 0.9225, 0.1931, 0.7153], ["O", 0.3421, 0.902, 0.8187], ["O", 0.5081, 0.9389, 0.6943], ["Ta", 0.1736, 0.506, 0.9389], ["O", 0.3129, 0.6779, 0.6402], ["Ta", 0.2597, 0.936, 0.8541], ["O", 0.8526, 0.5911, 0.9132], ["Ta", 0.0544, 0.8287, 0.7673], ["Ta", 0.6822, 0.5633, 0.9328], ["O", 0.5419, 0.0275, 0.964], ["O", 0.1315, 0.2644, 0.8454], ["O", 0.1909, 0.0519, 0.8334], ["O", 0.7483, 0.032, 0.9167], ["Ta", 0.4438, 0.2101, 0.8942], ["Ta", 0.4285, 0.7699, 0.7145], ["O", 0.6813, 0.3257, 0.9626], ["Ta", 0.1098, 0.1433, 0.8118], ["O", 0.511, 0.1858, 0.7869], ["O", 0.5568, 0.2237, 0.6947], ["Ta", 0.7958, 0.995, 0.7816], ["Ta", 0.8112, 0.9166, 0.933], ["O", 0.8342, 0.3346, 0.9138], ["O", 0.3173, 0.1674, 0.6413], ["O", 0.7944, 0.1487, 0.6416], ["O", 0.1507, 0.8442, 0.962], ["O", 0.5292, 0.5075, 0.9626], ["O", 0.2617, 0.9649, 0.7646], ["O", 0.2947, 0.1425, 0.9611], ["O", 0.2272, 0.5605, 0.8568], ["O", 0.9956, 0.3602, 0.7294], ["O", 0.3212, 0.6569, 0.9633], ["O", 0.5779, 0.4042, 0.9063], ["O", 0.6645, 0.3027, 0.6422], ["O", 0.2443, 0.6535, 0.698], ["O", 0.4271, 0.8481, 0.7531], ["O", 0.0968, 0.6736, 0.7486], ["O", 0.7293, 0.4495, 0.8163], ["O", 0.7822, 0.1688, 0.6979], ["Ta", 0.6498, 0.6669, 0.6685], ["O", 0.1713, 0.3144, 0.6422], ["O", 0.1714, 0.3545, 0.9636], ["Ta", 0.15, 0.6581, 0.6626], ["O", 0.9411, 0.8056, 0.7381], ["O", 0.9914, 0.9962, 0.9644], ["O", 0.0228, 0.6957, 0.6864], ["Ta", 0.3922, 0.701, 0.8742], ["Ta", 0.0022, 0.4844, 0.7589], ["O", 0.6923, 0.7296, 0.9155], ["O", 0.4431, 0.1483, 0.857], ["O", 0.5169, 0.5202, 0.6409], ["Ta", 0.6397, 0.1409, 0.6679], ["O", 0.0052, 0.9691, 0.7869], ["O", 0.092, 0.5845, 0.9108], ["O", 0.3015, 0.2728, 0.8944], ["O", 0.0487, 0.1922, 0.6961], ["O", 0.6549, 0.811, 0.6409], ["Ta", 0.5812, 0.6624, 0.8275], ["O", 0.2404, 0.2807, 0.7859], ["O", 0.5394, 0.6968, 0.6976], ["O", 0.4428, 0.5239, 0.8562], ["O", 0.6893, 0.8493, 0.9664], ["O", 0.0237, 0.498, 0.9644], ["O", 0.3515, 0.8504, 0.8776]]}, "definitions": "The barrier for holes is the channel's valence edge less the insulator's, and that for electrons is the insulator's conduction edge less the channel's. By our own rule, the glass's valence edge passes over one filled level for every 20 anions, which in oxides usually puts it 0.2 to 0.7 eV under the highest, and with nitrogen can put it further. Its conduction edge passes over up to as many empty levels that are spread over fewer than ten atoms.", "run_times": ["r²SCAN and HSE06 on the channel's crystal (8 atoms): 8 s on 16 vCPUs (Intel Xeon).", "melt, quench and vibrations of the glass with PET-MAD, 6 runs (100 atoms): 1,555 to 1,980 s each on 4 vCPUs (AMD EPYC).", "r²SCAN relaxation of the glass in the DFT code, 6 runs (100 atoms): 198 to 371 s each on 16 vCPUs (AMD EPYC, Intel Xeon).", "levels of the glass in the DFT code, once with HSE06 and twice with dielectric-dependent PBE0, 6 runs (100 atoms): 230 to 503 s each on 16 vCPUs (AMD EPYC, Intel Xeon).", "melt and quench of the insulator on the channel with PET-MAD, 10 runs (273 atoms): 655 to 1,589 s each on 16 vCPUs (AMD EPYC, Intel Xeon).", "r²SCAN relaxation of the stack in the DFT code, 10 runs (369 atoms): 170 to 363 s each on 16 vCPUs (AMD EPYC, Intel Xeon)."]}